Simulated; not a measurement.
{"formula": "LiBa4Bi3O12", "space_group": "Im-3m", "property": "orbital make-up of the electronic states", "method": {"name": "r²SCAN, with Löwdin's projections of the states", "program": "our DFT code", "known_error": "In our tests on 61 crystals, our DFT code and VASP agreed within 0.05 eV on a centre and 1 point on a share nine times in ten, but another choice of orbitals often changes a share by 10 to 60% of itself, and typically moves a centre by 0.1 eV, or by 0.3 for an early metal's d and 0.7 for a metal's p."}, "notes": ["Our DFT code projects the states on free atoms' orbitals, made orthogonal by Löwdin's method, and our own script averages over energy, so counts and shares are approximate.", "A shell's centre is the mean energy of the middle 80% of its filled states, over all its element's atoms, and its marks are the means around their 10% and 90% points. Its count includes its share of the bonds, so a formally empty shell has one too.", "What a shell has below the lowest energy that is counted, as in the 2s bands of N, O and F, is left out, so its count can be short.", "Energies are from the valence-band top, and states are counted down to −12 eV, or −17 for Ba 5p and Bi 6s. A shell may have gaps between its marks, so its centre is a mean and needn't be a level. Weight in a distant band can pull a mark far out, and the centre too.", "The shares of the highest filled and the lowest empty state are means over any states that are degenerate with them. Those within 0.3 eV can differ, since a flatter band nearby can outweigh that state.", "The rest of the states lies in shells that aren't named, such as most elements' outer s, or in no orbital, as between the atoms. Most metals' empty p shells aren't projected on, so their neighbours' counts and shares take in part of that weight.", "The empty d shell of Ba is projected on for the shares, and not for the counts.", "The d shell of Ba is wide enough to take in part of the neighbours' states, so its weight in the filled states can be too high.", "These states are calculated without spin–orbit coupling, which would split Ba 5p and Bi 6p."], "structure": {"cell": {"a": 8.501}, "sites": [["Li", "2a", 0, 0, 0], ["Ba", "8c", 0.25, 0.25, 0.25], ["Bi", "6b", 0, 0.5, 0.5], ["O", "12d", 0.25, 0, 0.5], ["O", "12e", 0.2627, 0, 0]], "relaxed_in": "r²SCAN", "starting_structure": "a calculated one from the Materials Project"}, "values": {"filled_shells": {"Ba 5p": {"electrons_per_atom": 5.9, "centre_eV": -10.56, "lower_mark_eV": -10.8, "upper_mark_eV": -10.2}, "Bi 6s": {"electrons_per_atom": 0.9, "centre_eV": -8.51, "lower_mark_eV": -10.4, "upper_mark_eV": -5.7}, "Bi 6p": {"electrons_per_atom": 1.1, "centre_eV": -3.8, "lower_mark_eV": -6.6, "upper_mark_eV": -1.9}, "O 2p": {"electrons_per_atom": 5.1, "centre_eV": -1.52, "lower_mark_eV": -4.5, "upper_mark_eV": -0.3}}, "shares_within_0.3_eV_of_the_valence_band_top_percent": {"O 2p": 96, "Ba 5d": 1, "the rest": 2}, "shares_within_0.3_eV_of_the_conduction_band_bottom_percent": {"O 2p": 54, "Bi 6s": 25, "Ba 5d": 3, "the rest": 17}, "shares_of_the_highest_filled_state_percent": {"O 2p": 99, "the rest": 1}, "shares_of_the_lowest_empty_state_percent": {"O 2p": 51, "Bi 6s": 25, "Ba 5d": 4, "the rest": 21}}, "ground_state": {"method": "r²SCAN", "program": "our DFT code", "energy_above_hull_meV_per_atom": 0, "magnetic_order": "none"}, "notes_on_the_results": {"notes": ["The highest energy at which Ba 5p holds most of the states is −10.28 eV, and the next band begins 0.30 eV above that.", "The remaining notes are on the crystal's structure and ground state.", "At its size, the gap in r²SCAN is typically 20 to 40% too narrow, by our tests, and can be under half the real one."]}, "run_times": {"this_property": ["Our DFT code, r²SCAN single point with density of states, 2 runs (20 atoms, 5×5×5 k-mesh, 9×9×9 k-mesh for the density of states): 17 to 24 s each on 16 vCPUs (Intel Xeon).", "Of these, the runs added for the analysis of the shells (methods run: r²SCAN) used 4.5 vCPU-minutes.", "Of these, the runs added for the analysis of the band edges (methods run: r²SCAN) used 6.4 vCPU-minutes.", "A calculation may also rest on runs that weren't added for it."]}}